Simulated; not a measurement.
{"material": "amorphous Al₂O₃ on monolayer MoTe₂", "family": "amorphous insulators on monolayer channels", "design": {"channel": "MoTe2", "host": "Al", "guest": null, "share": 0.2, "nitrogen": 0}, "what": "one periodic stack of amorphous Al₂O₃ and monolayer MoTe₂, with two interfaces", "formula": "Al68Mo12H8O106Te24", "method": "A stack is periodic, with one perfect trigonal prismatic sheet of 12 formula units between the two faces of a film of the insulator. The film was melted and quenched alone by the learned potential PET-MAD, with every mass set to 25 u, and four hydrogens on each face, which extra anions balance (two H₂O in an oxide). Restraints kept it within 21 Å, the anions apart, and each hydrogen on an anion near its face. That potential, with D3's dispersion, laid the sheet on the film and set the stack's height. Then r²SCAN+rVV10 relaxed its atoms for up to about eight steps at Γ, and r²SCAN at one other k-point lined up the sheet and the film's middle by the potentials at their atoms. The insulator's edges are medians over 6 cells of the glass alone, which PET-MAD quenched and r²SCAN relaxed. They are from PBE0 with 1/ε∞ of exact exchange, in one snapshot of PET-MAD's zero-point and 300 K vibrations. The sheet is cut from the 2H crystal, as r²SCAN+rVV10 relaxes that. Its edges are the free sheet's in HSE06, each moved as spin–orbit coupling moves r²SCAN's. The code is our DFT code, but for the crystal, the spin–orbit shifts and the glass's ε∞, which are VASP's.", "check_against_measurements": {"summary": "This method failed its check, against 20 barriers for holes by photoemission on MoS₂ and WS₂ of one or more layers. A change of insulator was 1.31 eV off (root mean square), where 0.5 was allowed and predicting no change gives 1.28. The values were 1.0 eV off, and the worst, one each of TiO₂ and ZnO, 2.5 eV. Three changes of channel on silica were 0.95 eV off, against 0.57. Six conduction edges by internal photoemission were from 0.4 eV too low to 1.4 eV too high. These figures are from before hydrogen was tethered to the anions in the melt. The channel's gap, which the barrier for electrons subtracts, is unchecked, as are the density, the permittivity and the bonds.", "properties": {}}, "caveats": ["The barriers rest on the dipoles of the film's faces, which the potential and the assumed amount of hydrogen set, and the standard errors leave that out. The potential feels no long-range field, and nothing keeps a film unpolarised. So a stack's barriers are for the film's middle, between faces whose own can differ by 2 eV. An insulator that is grown on a sheet may meet it quite differently, and its screening of the sheet's gap isn't included.", "A stack has a gap if r²SCAN gives it over 0.3 eV at its one k-point. The others are averaged in, and the mean is unsound if they are the majority.", "By our own rule, a cell is partly crystallised if its cations' strongest Bragg peak is over half a perfect crystal's. Glassy ones have 0.15 to 0.4 of it, and some lie between.", "The hybrid's gaps of these glasses can miss those of real films by about 2 eV either way. Silica's is 9.9 eV against a measured 8.9 (Afanas'ev and Stesmans, 2000).", "The quick quench leaves defects in some films, such as molecules of water, or silicon with under four anions."], "this_stack": {"electron_barrier_ev": 1.951, "hole_barrier_ev": 3.926, "r2scan_gap_at_one_k_point_ev": 1.516}, "mean_of_all_stacks": {"electron_barrier_ev": 1.482, "hole_barrier_ev": 4.395, "percent_with_a_gap": 100.0}, "partly_crystallised": false, "strongest_bragg_peak_of_the_cations": 0.135, "closest_pair_across_without_hydrogen": {"atoms": "Te–O", "angstrom": 3.18}, "hydrogens_on_no_anion": 0, "oxygens_with_two_or_more_hydrogens": 0, "quench_ps": 14.1, "structure_from_learned_potential": {"lattice_angstrom": [[12.271, 0.0, 0.0], [-6.135, 10.627, 0.0], [0.0, 0.0, 26.916]], "sites_fractional": [["Mo", 0.1547, 0.6592, 0.073], ["Te", 0.8213, 0.3228, 0.0107], ["Te", 0.8235, 0.3243, 0.1426], ["Mo", 0.3216, 0.9902, 0.0747], ["Te", 0.9852, 0.6557, 0.0076], ["Te", 0.9908, 0.6588, 0.1416], ["Mo", 0.154, 0.1563, 0.0749], ["Te", 0.8212, 0.824, 0.0086], ["Te", 0.8214, 0.8242, 0.142], ["Mo", 0.3221, 0.4912, 0.0737], ["Te", 0.988, 0.1572, 0.0085], ["Te", 0.9883, 0.157, 0.1421], ["Mo", 0.4882, 0.8245, 0.0743], ["Te", 0.154, 0.4899, 0.0074], ["Te", 0.1569, 0.4955, 0.1395], ["Mo", 0.4885, 0.3234, 0.0759], ["Te", 0.1542, 0.9894, 0.0083], ["Te", 0.154, 0.9895, 0.1415], ["Mo", 0.6547, 0.6572, 0.0753], ["Te", 0.3223, 0.3224, 0.0083], ["Te", 0.3194, 0.3241, 0.1411], ["Mo", 0.8209, 0.9908, 0.0754], ["Te", 0.4893, 0.6576, 0.0076], ["Te", 0.4866, 0.6574, 0.1408], ["Mo", 0.6544, 0.156, 0.0766], ["Te", 0.3222, 0.8251, 0.0064], ["Te", 0.3207, 0.823, 0.1407], ["Mo", 0.8222, 0.4915, 0.0762], ["Te", 0.4899, 0.1577, 0.009], ["Te", 0.4868, 0.1558, 0.1424], ["Mo", 0.9871, 0.8227, 0.0751], ["Te", 0.6547, 0.4884, 0.0094], ["Te", 0.6549, 0.4917, 0.1427], ["Mo", 0.9897, 0.3243, 0.0755], ["Te", 0.6554, 0.9922, 0.0084], ["Te", 0.6539, 0.9882, 0.1428], ["O", 0.3812, 0.6469, 0.5384], ["O", 0.2265, 0.4841, 0.4471], ["O", 0.9865, 0.4113, 0.352], ["O", 0.9747, 0.0071, 0.7799], ["Al", 0.937, 0.0704, 0.5709], ["Al", 0.4485, 0.8139, 0.5247], ["O", 0.3165, 0.4398, 0.7001], ["Al", 0.2509, 0.3556, 0.4333], ["O", 0.905, 0.4957, 0.6301], ["O", 0.1506, 0.9591, 0.7287], ["Al", 0.0668, 0.4504, 0.7701], ["Al", 0.0889, 0.6747, 0.8313], ["O", 0.0766, 0.71, 0.682], ["Al", 0.608, 0.1321, 0.4514], ["Al", 0.4501, 0.9905, 0.7251], ["O", 0.6531, 0.056, 0.6065], ["O", 0.1715, 0.6467, 0.2909], ["O", 0.4643, 0.6751, 0.4186], ["Al", 0.8557, 0.5421, 0.8788], ["Al", 0.5846, 0.7809, 0.7104], ["O", 0.4425, 0.1219, 0.7554], ["O", 0.6516, 0.7085, 0.818], ["O", 0.8752, 0.4801, 0.4197], ["O", 0.2302, 0.2871, 0.3076], ["Al", 0.4461, 0.1502, 0.6448], ["O", 0.4687, 0.8428, 0.3019], ["O", 0.8112, 0.5316, 0.7138], ["Al", 0.0348, 0.8382, 0.4695], ["Al", 0.5795, 0.5293, 0.5029], ["O", 0.3375, 0.6618, 0.6472], ["O", 0.9222, 0.7567, 0.2501], ["O", 0.3329, 0.7476, 0.4748], ["O", 0.4363, 0.4802, 0.254], ["Al", 0.594, 0.6104, 0.2742], ["Al", 0.6571, 0.6199, 0.617], ["Al", 0.7945, 0.0529, 0.3451], ["O", 0.1308, 0.7969, 0.4364], ["Al", 0.8693, 0.4386, 0.5677], ["Al", 0.8547, 0.6696, 0.5536], ["O", 0.0567, 0.9402, 0.6313], ["O", 0.4895, 0.5641, 0.622], ["Al", 0.4985, 0.9292, 0.6201], ["Al", 0.9053, 0.9414, 0.4047], ["O", 0.8455, 0.2481, 0.6509], ["Al", 0.694, 0.9124, 0.6149], ["O", 0.6897, 0.6222, 0.552], ["Al", 0.1464, 0.0506, 0.6786], ["O", 0.1081, 0.3284, 0.7732], ["O", 0.6922, 0.3325, 0.7574], ["O", 0.7253, 0.8892, 0.7415], ["O", 0.217, 0.1544, 0.381], ["Al", 0.3429, 0.2756, 0.3503], ["O", 0.2273, 0.9732, 0.5324], ["O", 0.9571, 0.1468, 0.5055], ["O", 0.7695, 0.0116, 0.8188], ["Al", 0.4329, 0.5651, 0.3724], ["O", 0.099, 0.435, 0.6476], ["O", 0.9398, 0.4116, 0.7301], ["O", 0.8825, 0.8055, 0.8164], ["O", 0.2267, 0.2549, 0.4844], ["O", 0.9607, 0.6395, 0.3426], ["Al", 0.9342, 0.1512, 0.6659], ["Al", 0.4256, 0.6527, 0.5998], ["O", 0.1601, 0.4216, 0.2447], ["Al", 0.7591, 0.6582, 0.8312], ["O", 0.3322, 0.568, 0.3248], ["O", 0.7592, 0.6158, 0.8957], ["Al", 0.5088, 0.6296, 0.7852], ["O", 0.0719, 0.7719, 0.7846], ["Al", 0.8708, 0.6295, 0.2885], ["O", 0.8211, 0.7996, 0.3743], ["O", 0.8878, 0.5593, 0.5321], ["O", 0.7381, 0.134, 0.489], ["O", 0.4882, 0.3175, 0.3272], ["Al", 0.315, 0.7149, 0.7724], ["Al", 0.6062, 0.4664, 0.3387], ["O", 0.577, 0.8897, 0.6713], ["O", 0.0288, 0.9779, 0.4501], ["O", 0.3169, 0.8453, 0.7395], ["O", 0.4197, 0.4943, 0.4876], ["O", 0.9031, 0.7013, 0.4432], ["O", 0.9062, 0.508, 0.2683], ["O", 0.5371, 0.8181, 0.5862], ["Al", 0.5609, 0.2918, 0.5375], ["Al", 0.9998, 0.8702, 0.7667], ["O", 0.7095, 0.3098, 0.5692], ["O", 0.508, 0.1495, 0.4961], ["Al", 0.2751, 0.3817, 0.7638], ["Al", 0.3604, 0.6079, 0.4744], ["O", 0.4319, 0.0012, 0.6603], ["O", 0.9813, 0.8146, 0.5329], ["O", 0.8624, 0.9947, 0.6392], ["O", 0.2421, 0.2226, 0.7641], ["Al", 0.621, 0.8648, 0.2905], ["O", 0.5184, 0.0073, 0.414], ["O", 0.0086, 0.6581, 0.886], ["Al", 0.1592, 0.8157, 0.7277], ["Al", 0.2791, 0.4373, 0.2823], ["Al", 0.7221, 0.425, 0.4374], ["Al", 0.1067, 0.1878, 0.3546], ["Al", 0.65, 0.3976, 0.7014], ["Al", 0.4817, 0.4869, 0.6837], ["Al", 0.6, 0.1853, 0.7827], ["O", 0.4893, 0.3621, 0.7229], ["O", 0.2336, 0.397, 0.5681], ["O", 0.4504, 0.1614, 0.5816], ["O", 0.6375, 0.8853, 0.3675], ["O", 0.4182, 0.9201, 0.5596], ["O", 0.7855, 0.3886, 0.8994], ["Al", 0.701, 0.2112, 0.6221], ["Al", 0.9909, 0.638, 0.4093], ["O", 0.5832, 0.8646, 0.4854], ["Al", 0.8471, 0.322, 0.3946], ["Al", 0.088, 0.4381, 0.4082], ["O", 0.0734, 0.1417, 0.6904], ["O", 0.9917, 0.5114, 0.8085], ["O", 0.6074, 0.0576, 0.7502], ["Al", 0.918, 0.6348, 0.6687], ["O", 0.6553, 0.6689, 0.4563], ["O", 0.9065, 0.8019, 0.7116], ["Al", 0.8045, 0.8879, 0.7976], ["O", 0.7019, 0.551, 0.2851], ["Al", 0.0475, 0.1605, 0.7548], ["O", 0.4713, 0.3716, 0.5475], ["O", 0.7881, 0.1702, 0.3732], ["O", 0.9539, 0.3371, 0.4446], ["O", 0.6915, 0.5132, 0.393], ["O", 0.7487, 0.0107, 0.2849], ["Al", 0.0816, 0.1141, 0.4896], ["O", 0.6065, 0.2527, 0.6628], ["O", 0.6165, 0.7486, 0.2543], ["Al", 0.7396, 0.9895, 0.4961], ["Al", 0.2442, 0.5298, 0.6808], ["O", 0.8905, 0.1453, 0.7304], ["O", 0.7951, 0.54, 0.8167], ["Al", 0.4969, 0.9035, 0.3687], ["Al", 0.0276, 0.5461, 0.3158], ["Al", 0.3322, 0.3697, 0.532], ["Al", 0.3881, 0.0376, 0.5374], ["O", 0.3826, 0.4919, 0.8031], ["Al", 0.6267, 0.7987, 0.4325], ["Al", 0.3651, 0.2087, 0.737], ["O", 0.0682, 0.0598, 0.5507], ["O", 0.5622, 0.5872, 0.3387], ["Al", 0.9476, 0.4057, 0.6671], ["O", 0.8574, 0.6975, 0.6207], ["Al", 0.8778, 0.8475, 0.6546], ["O", 0.9618, 0.3649, 0.5501], ["O", 0.9473, 0.062, 0.3592], ["O", 0.0036, 0.2069, 0.6058], ["Al", 0.2416, 0.7486, 0.4269], ["O", 0.3768, 0.4081, 0.3909], ["Al", 0.0885, 0.3633, 0.5878], ["Al", 0.0986, 0.941, 0.5683], ["Al", 0.7411, 0.039, 0.7537], ["O", 0.7066, 0.7757, 0.6408], ["O", 0.1185, 0.3068, 0.3931], ["Al", 0.9015, 0.2543, 0.498], ["O", 0.6241, 0.4912, 0.6556], ["Al", 0.3157, 0.7089, 0.3166], ["O", 0.4704, 0.7465, 0.7639], ["O", 0.6343, 0.1662, 0.8424], ["O", 0.2397, 0.6996, 0.8271], ["O", 0.7811, 0.9579, 0.5547], ["O", 0.3339, 0.7909, 0.3733], ["Al", 0.8477, 0.4699, 0.7683], ["O", 0.5579, 0.626, 0.7219], ["O", 0.7877, 0.9349, 0.4444], ["O", 0.6383, 0.4227, 0.489], ["O", 0.1183, 0.5995, 0.4071], ["O", 0.6862, 0.2756, 0.4203], ["Al", 0.7647, 0.6729, 0.4134], ["O", 0.3158, 0.1496, 0.6735], ["O", 0.207, 0.5691, 0.7402], ["H", 0.0072, 0.8245, 0.2527], ["H", 0.1012, 0.3373, 0.2343], ["H", 0.9031, 0.4769, 0.2353], ["H", 0.4353, 0.4055, 0.2419], ["H", 0.7232, 0.0241, 0.845], ["H", 0.6754, 0.2391, 0.8642], ["H", 0.8392, 0.3598, 0.9126], ["H", 0.7861, 0.679, 0.9213]]}, "structure_after_r2scan": {"lattice_angstrom": [[12.271, 0.0, 0.0], [-6.135, 10.627, 0.0], [0.0, 0.0, 26.916]], "sites_fractional": [["Mo", 0.1136, 0.6858, 0.0764], ["Te", 0.7806, 0.3519, 0.0142], ["Te", 0.7825, 0.3527, 0.1447], ["Mo", 0.2814, 0.021, 0.0779], ["Te", 0.9459, 0.6859, 0.0108], ["Te", 0.9506, 0.6873, 0.1446], ["Mo", 0.1121, 0.183, 0.078], ["Te", 0.78, 0.8535, 0.0125], ["Te", 0.7823, 0.8542, 0.1456], ["Mo", 0.2795, 0.5215, 0.0775], ["Te", 0.9474, 0.1861, 0.0115], ["Te", 0.949, 0.1868, 0.1457], ["Mo", 0.4488, 0.8527, 0.0783], ["Te", 0.1132, 0.5193, 0.0094], ["Te", 0.1154, 0.5242, 0.1449], ["Mo", 0.4499, 0.3523, 0.0786], ["Te", 0.1139, 0.0185, 0.0109], ["Te", 0.1141, 0.0182, 0.1453], ["Mo", 0.6126, 0.6869, 0.0792], ["Te", 0.2811, 0.3518, 0.012], ["Te", 0.2801, 0.3525, 0.1427], ["Mo", 0.7809, 0.0213, 0.079], ["Te", 0.448, 0.6867, 0.0111], ["Te", 0.4447, 0.6849, 0.1457], ["Mo", 0.6119, 0.1829, 0.0795], ["Te", 0.2829, 0.8544, 0.0108], ["Te", 0.2799, 0.8522, 0.144], ["Mo", 0.7816, 0.5216, 0.079], ["Te", 0.4493, 0.1868, 0.0114], ["Te", 0.4464, 0.1849, 0.1459], ["Mo", 0.9481, 0.8527, 0.0782], ["Te", 0.6141, 0.5208, 0.0125], ["Te", 0.6156, 0.5216, 0.1457], ["Mo", 0.9518, 0.3543, 0.0786], ["Te", 0.6147, 0.02, 0.0116], ["Te", 0.6132, 0.0171, 0.1464], ["O", 0.3864, 0.64, 0.5375], ["O", 0.2375, 0.4735, 0.4443], ["O", 0.9942, 0.4122, 0.3505], ["O", 0.9859, 0.0053, 0.7823], ["Al", 0.9451, 0.0638, 0.5709], ["Al", 0.4569, 0.8066, 0.5238], ["O", 0.3257, 0.4345, 0.6999], ["Al", 0.2486, 0.3351, 0.4276], ["O", 0.9171, 0.4869, 0.629], ["O", 0.161, 0.9554, 0.7292], ["Al", 0.0758, 0.4456, 0.7694], ["Al", 0.098, 0.6704, 0.8318], ["O", 0.0853, 0.7048, 0.6828], ["Al", 0.6168, 0.1253, 0.4499], ["Al", 0.4589, 0.9846, 0.7244], ["O", 0.6601, 0.0482, 0.6059], ["O", 0.1797, 0.6446, 0.2892], ["O", 0.4751, 0.6709, 0.4174], ["Al", 0.8662, 0.5321, 0.8779], ["Al", 0.5926, 0.7766, 0.7117], ["O", 0.4517, 0.1167, 0.7544], ["O", 0.6607, 0.7018, 0.8183], ["O", 0.8813, 0.4747, 0.4181], ["O", 0.2346, 0.2763, 0.3058], ["Al", 0.4553, 0.1444, 0.6444], ["O", 0.4778, 0.834, 0.3014], ["O", 0.8218, 0.5257, 0.7118], ["Al", 0.0446, 0.8327, 0.4693], ["Al", 0.5911, 0.5243, 0.5025], ["O", 0.3443, 0.6543, 0.646], ["O", 0.9112, 0.7636, 0.2584], ["O", 0.343, 0.7415, 0.4734], ["O", 0.4367, 0.4762, 0.2526], ["Al", 0.5988, 0.6009, 0.2713], ["Al", 0.6656, 0.6133, 0.6163], ["Al", 0.799, 0.0431, 0.3445], ["O", 0.1422, 0.7955, 0.4354], ["Al", 0.88, 0.4314, 0.5663], ["Al", 0.8662, 0.6638, 0.5538], ["O", 0.0668, 0.9343, 0.6312], ["O", 0.4986, 0.5587, 0.6215], ["Al", 0.506, 0.9214, 0.6193], ["Al", 0.9138, 0.9343, 0.4041], ["O", 0.8533, 0.2389, 0.6499], ["Al", 0.7022, 0.9046, 0.6142], ["O", 0.7013, 0.615, 0.5518], ["Al", 0.155, 0.0446, 0.6788], ["O", 0.1174, 0.3237, 0.7732], ["O", 0.701, 0.3288, 0.7569], ["O", 0.7329, 0.8847, 0.7426], ["O", 0.2218, 0.1656, 0.3862], ["Al", 0.3492, 0.2715, 0.3495], ["O", 0.2374, 0.9693, 0.5319], ["O", 0.9661, 0.141, 0.5043], ["O", 0.777, 0.006, 0.8192], ["Al", 0.4377, 0.5597, 0.3711], ["O", 0.1076, 0.4257, 0.6476], ["O", 0.9482, 0.4041, 0.7294], ["O", 0.8924, 0.8022, 0.8186], ["O", 0.2335, 0.2506, 0.4834], ["O", 0.9709, 0.638, 0.342], ["Al", 0.9436, 0.144, 0.6656], ["Al", 0.4324, 0.645, 0.5986], ["O", 0.159, 0.4136, 0.245], ["Al", 0.7694, 0.6531, 0.8325], ["O", 0.3341, 0.5591, 0.3241], ["O", 0.7628, 0.5965, 0.895], ["Al", 0.5181, 0.6234, 0.7856], ["O", 0.0821, 0.7697, 0.7855], ["Al", 0.8748, 0.629, 0.2899], ["O", 0.8282, 0.7923, 0.3742], ["O", 0.8996, 0.5542, 0.5321], ["O", 0.7475, 0.1287, 0.4873], ["O", 0.4941, 0.3061, 0.3296], ["Al", 0.3232, 0.7097, 0.7719], ["Al", 0.6097, 0.4581, 0.3377], ["O", 0.5844, 0.8809, 0.6706], ["O", 0.0377, 0.9714, 0.4495], ["O", 0.3253, 0.8401, 0.7393], ["O", 0.4354, 0.4946, 0.4886], ["O", 0.9134, 0.6958, 0.4428], ["O", 0.915, 0.5139, 0.2663], ["O", 0.5453, 0.8105, 0.5852], ["Al", 0.5705, 0.2853, 0.5366], ["Al", 0.01, 0.8687, 0.7684], ["O", 0.7195, 0.3035, 0.5682], ["O", 0.5181, 0.1435, 0.495], ["Al", 0.2841, 0.3762, 0.7637], ["Al", 0.3689, 0.5988, 0.4733], ["O", 0.4403, 0.9947, 0.6596], ["O", 0.9919, 0.8087, 0.5327], ["O", 0.8709, 0.9886, 0.6386], ["O", 0.2521, 0.218, 0.7639], ["Al", 0.6293, 0.858, 0.2869], ["O", 0.5274, 0.0007, 0.4121], ["O", 0.0176, 0.6499, 0.8864], ["Al", 0.1675, 0.8115, 0.7284], ["Al", 0.2805, 0.4286, 0.2809], ["Al", 0.7278, 0.417, 0.4353], ["Al", 0.1084, 0.1834, 0.3518], ["Al", 0.6594, 0.3923, 0.7006], ["Al", 0.4911, 0.4821, 0.6833], ["Al", 0.6093, 0.1803, 0.7815], ["O", 0.4985, 0.3568, 0.7222], ["O", 0.2445, 0.3919, 0.5674], ["O", 0.4619, 0.1546, 0.5811], ["O", 0.6485, 0.8812, 0.3672], ["O", 0.4266, 0.9131, 0.5586], ["O", 0.8038, 0.3752, 0.893], ["Al", 0.709, 0.2036, 0.6211], ["Al", 0.9996, 0.632, 0.4084], ["O", 0.5931, 0.8586, 0.4849], ["Al", 0.8568, 0.318, 0.3928], ["Al", 0.0973, 0.4356, 0.4067], ["O", 0.0822, 0.1355, 0.6907], ["O", 0.0022, 0.5088, 0.8069], ["O", 0.6165, 0.0527, 0.7487], ["Al", 0.9297, 0.6225, 0.666], ["O", 0.6671, 0.6647, 0.4562], ["O", 0.9148, 0.808, 0.7141], ["Al", 0.8143, 0.8833, 0.7982], ["O", 0.7055, 0.5405, 0.2845], ["Al", 0.0568, 0.1555, 0.755], ["O", 0.4796, 0.3627, 0.5463], ["O", 0.8029, 0.1674, 0.3711], ["O", 0.9631, 0.3345, 0.4436], ["O", 0.6972, 0.5073, 0.3918], ["O", 0.7566, 0.0041, 0.2837], ["Al", 0.0903, 0.1076, 0.4893], ["O", 0.6161, 0.2471, 0.662], ["O", 0.6245, 0.7406, 0.2519], ["Al", 0.749, 0.9843, 0.4952], ["Al", 0.2528, 0.5234, 0.6802], ["O", 0.8999, 0.1396, 0.7303], ["O", 0.8081, 0.5382, 0.8154], ["Al", 0.505, 0.8928, 0.3683], ["Al", 0.0343, 0.5437, 0.3127], ["Al", 0.3429, 0.3659, 0.5301], ["Al", 0.3983, 0.032, 0.5364], ["O", 0.3914, 0.4856, 0.8031], ["Al", 0.6369, 0.7923, 0.4321], ["Al", 0.3742, 0.2034, 0.7365], ["O", 0.0749, 0.0516, 0.55], ["O", 0.5632, 0.577, 0.3358], ["Al", 0.9559, 0.3951, 0.6666], ["O", 0.8706, 0.6911, 0.6211], ["Al", 0.8874, 0.8412, 0.655], ["O", 0.972, 0.3574, 0.5492], ["O", 0.9538, 0.0519, 0.3573], ["O", 0.0144, 0.2004, 0.6055], ["Al", 0.251, 0.7446, 0.4265], ["O", 0.3835, 0.4041, 0.3896], ["Al", 0.0991, 0.3563, 0.5871], ["Al", 0.1087, 0.9357, 0.5682], ["Al", 0.7505, 0.0351, 0.7544], ["O", 0.719, 0.7699, 0.6384], ["O", 0.1187, 0.3036, 0.3882], ["Al", 0.9115, 0.2489, 0.4964], ["O", 0.6335, 0.4861, 0.6552], ["Al", 0.3224, 0.7028, 0.3151], ["O", 0.4783, 0.7402, 0.7646], ["O", 0.6441, 0.1586, 0.8406], ["O", 0.2483, 0.6943, 0.8265], ["O", 0.7895, 0.9537, 0.554], ["O", 0.341, 0.7833, 0.3723], ["Al", 0.8574, 0.4662, 0.7673], ["O", 0.5662, 0.6215, 0.7217], ["O", 0.7975, 0.9301, 0.4437], ["O", 0.6484, 0.4163, 0.488], ["O", 0.1268, 0.595, 0.409], ["O", 0.6946, 0.2682, 0.4184], ["Al", 0.7745, 0.6662, 0.4132], ["O", 0.3246, 0.1436, 0.673], ["O", 0.2162, 0.5638, 0.7395], ["H", 0.9802, 0.8451, 0.2663], ["H", 0.1036, 0.3321, 0.2311], ["H", 0.8901, 0.464, 0.2365], ["H", 0.4285, 0.4288, 0.2226], ["H", 0.7366, 0.0231, 0.8464], ["H", 0.6891, 0.2314, 0.8623], ["H", 0.8567, 0.3488, 0.9089], ["H", 0.7675, 0.6383, 0.9256]]}, "definitions": "The barrier for holes is the channel's valence edge less the insulator's, and that for electrons is the insulator's conduction edge less the channel's. By our own rule, the glass's valence edge passes over one filled level for every 20 anions, which in oxides usually puts it 0.2 to 0.7 eV under the highest, and with nitrogen can put it further. Its conduction edge passes over up to as many empty levels that are spread over fewer than ten atoms.", "run_times": ["r²SCAN and HSE06 on the channel in our DFT code, 2 runs (3 to 12 atoms): 17 to 235 s each on 16 vCPUs (AMD EPYC, Intel Xeon).", "melt, quench and vibrations of the glass with PET-MAD, 6 runs (125 atoms): 1,840 to 2,189 s each on 4 vCPUs (Intel Xeon).", "r²SCAN relaxation of the glass in our DFT code, 6 runs (125 atoms): 111 to 282 s each on 16 vCPUs (AMD EPYC, Intel Xeon).", "levels of the glass in our DFT code, once with HSE06 and twice with dielectric-dependent PBE0, 6 runs (125 atoms): 141 to 354 s each on 16 vCPUs (AMD EPYC, Intel Xeon).", "melt and quench of the film with PET-MAD, 16 runs (182 atoms): 1,233 to 3,356 s each on 4 vCPUs (AMD EPYC, Intel Xeon).", "relaxation of the sheet on the film with PET-MAD and D3, 16 runs (218 atoms): 474 to 2,019 s each on 4 vCPUs (AMD EPYC, Intel Xeon).", "r²SCAN+rVV10 relaxation of the stack in our DFT code, 16 runs (218 atoms): 85 to 176 s each on 16 vCPUs (AMD EPYC, Intel Xeon)."]}